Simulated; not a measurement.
{"material": "amorphous Ta₇₂Si₁₇Ba₁₁ oxide", "family": "optical oxide films and glasses", "design": {"base": "Ta", "second": "Ba", "second_percent": 11, "third": "Si", "third_percent": 17, "fourth": null, "fourth_percent": 0}, "nominal_atomic_percent": {"Ba": 3.38, "O": 69.23, "Si": 5.23, "Ta": 22.15}, "method": "The learned potential PET-MAD-S 1.6 cooled 6 melts of about 99 atoms (starting temperature 4100 to 4400 K) at 90 to 96 K/ps, with its pressure corrected to DFT's, to 45% of their starting temperature, and then to 300 K in a few ps. r²SCAN+rVV10 then relaxed each glass's atoms and volume at 0 K. Springs kept the hot anions from pairing. So fast a quench leaves more disorder than a real glass has, and the composition may really crystallise or unmix. VASP then calculated the cells in r²SCAN+rVV10 at one k-point, without spin. A cell counts as relaxed if no force is over 0.15 eV/Å. A learned potential proposes how the ions follow a strain or a field, and directions in which it slides are pinned. That can leave one cell's modulus a fifth too high. The moduli are Voigt's averages, an upper bound. Neighbours are counted within 1.32 times the cation's usual distance to its three nearest anions, and their means are over the cations. The mean bond length averages each kind of bond's median. The formation energy is from the elements' crystals and molecules, whose runs had their own cutoff and k-meshes, with no correction. The electrons' responses are plain r²SCAN's. The spectrum is of independent electrons on a finer mesh, with the empty bands raised by HSE06's shift. Tauc's line is fitted where α is 30,000 to 200,000 per cm, and no gap is given where it ends well below the cells' lowest transitions. The index is at 633 nm, from ε∞ in a finite field, with that spectrum's dispersion.", "check_against_measurements": {"summary": "Against measurements on dense films and bulk glasses of oxides and oxynitrides, this method's mean error, and its root-mean-square error in a change, were: density 1% low and 5% (45 cases); Young's modulus 18% low and 21% (29 cases); index 1% high and 3% (34 cases); dielectric constant κ 3% low and 37% (76 cases); Tauc gap 13% low and 23% (31 cases, and 1 with no value). Over amorphous materials of all sorts, they were 1% high and 2% for 50 bond lengths, and 1% high and 13% for 53 coordination numbers. No formation energy or thermal conductivity was compared.", "properties": {"density": {"bar": "met", "least_change_taken_as_resolved": "12%"}, "Young's modulus": {"bar": "missed, with an error in a change of 21% (23% among films), against a bar of 11% and 64% for predicting no change", "least_change_taken_as_resolved": "26%"}, "refractive index": {"bar": "missed, with an error in a change of 4.1% among films, against a bar of 3.5% and 19% for predicting no change", "least_change_taken_as_resolved": "7%"}, "dielectric constant κ": {"bar": "missed, with an error in a change of 37% (45% among films), against a bar of 15% and 90% for predicting no change", "least_change_taken_as_resolved": "57%"}, "Tauc gap": {"bar": "missed, with an error in a change of 23%, against a bar of 9% and 39% for predicting no change", "least_change_taken_as_resolved": "26%"}, "mean bond length": {"bar": "missed, with an error in a change of 2.7% among films, against a bar of 2% and 22% for predicting no change", "least_change_taken_as_resolved": "4%"}, "mean coordination number": {"bar": "missed, with an error in a change of 13% (15% among films), against a bar of 10% and 69% for predicting no change", "least_change_taken_as_resolved": "17%"}}}, "density_g_per_cm3": {"mean": 6.531, "standard_error": 0.084, "cells": 6}, "youngs_modulus_gpa": {"mean": 78.233, "standard_error": 2.427, "cells": 6}, "refractive_index": {"mean": 1.949, "standard_error": 0.018, "cells": 4}, "static_dielectric_constant": {"mean": 13.988, "standard_error": 0.738, "cells": 4}, "tauc_gap_ev": {"mean": 4.774, "standard_error": 0.034, "cells": 4}, "mean_coordination": {"mean": 5.705, "standard_error": 0.07, "cells": 6}, "mean_bond_length_angstrom": {"mean": 2.072, "standard_error": 0.012, "cells": 6}, "formation_energy_ev_per_atom": {"mean": -3.064, "standard_error": 0.009, "cells": 6}, "reuss_lower_bound_on_youngs_modulus_gpa": 62.146, "neighbours": {"Ba": {"O": {"number": 8.7, "median_distance_angstrom": 2.867}}, "O": {"Ba": {"number": 0.422, "median_distance_angstrom": 2.867}, "Si": {"number": 0.301, "median_distance_angstrom": 1.621}, "Ta": {"number": 1.811, "median_distance_angstrom": 1.961}}, "Si": {"O": {"number": 4.0, "median_distance_angstrom": 1.621}}, "Ta": {"O": {"number": 5.652, "median_distance_angstrom": 1.961}}}, "spectrum": {"note": "Near and below the gap it includes the defect states that so fast a quench leaves.", "photon_energy_ev": [3.8, 4.3, 4.8, 5.3, 5.8, 6.3, 6.8, 7.3, 7.8], "epsilon_2": [0.0, 0.0, 0.018, 0.57, 1.885, 3.403, 4.163, 4.375, 4.16]}, "notes_on_the_results": {"remarks": ["HSE06's highest filled and lowest empty levels at Γ, which may be a defect's, lie 4.95, 4.70, 4.62, 4.72 eV apart in the cells. It puts the six levels on each side of the gap 1.07 eV further apart, on average, than r²SCAN does.", "Tauc's line is fitted to the cells' mean r²SCAN spectrum of independent electrons, raised by that much, where α is 30,000 to 200,000 cm⁻¹. α first reaches 10,000 cm⁻¹ at 5.00 eV and 100,000 cm⁻¹ at 5.50 eV.", "The cells' own indices are 1.954, 1.993, 1.943, 1.907, and those cells' mean density is 6.530 g/cm³."]}, "run_times": ["melt and quench on the learned potential PET-MAD-S 1.6 (with VASP's single points, to correct its pressure), 6 runs (98 to 101 atoms): 6,526 to 12,506 s each on 4 vCPUs (AMD EPYC).", "r²SCAN+rVV10 relaxation in VASP, 6 runs (98 to 101 atoms): 484 to 3,334 s each on 16 vCPUs (AMD EPYC).", "r²SCAN response to a field in VASP, 4 runs (98 to 101 atoms): 1,984 to 3,487 s each on 16 vCPUs (AMD EPYC).", "r²SCAN response to a field in VASP (again, by damped steps, as the Born charges had missed their sum rule) (98 atoms): 5,120 s on 16 vCPUs (AMD EPYC).", "r²SCAN+rVV10 force constants in VASP, 4 runs (98 to 101 atoms): 540 to 786 s each on 16 vCPUs (AMD EPYC, Intel Xeon).", "r²SCAN+rVV10 elastic constants in VASP, 6 runs (98 to 101 atoms): 887 to 2,064 s each on 16 vCPUs (AMD EPYC, Intel Xeon).", "HSE06 levels in VASP, 4 runs (98 to 101 atoms): 216 to 455 s each on 16 vCPUs (AMD EPYC, Intel Xeon).", "r²SCAN optical spectrum in VASP, 4 runs (98 to 101 atoms): 561 to 1,058 s each on 16 vCPUs (AMD EPYC, Intel Xeon)."]}